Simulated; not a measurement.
{"formula": "Sr3GaN3", "space_group": "P6_3/m", "property": "point defect", "of": {"defect": "Ga vacancy"}, "method": {"name": "r²SCAN supercell at one k-point, searched from several starting structures in PBEsol, corrected for its size, and set against HSE06's band edges", "program": "VASP 6.6.1, with our DFT code for the band edges and the permittivity, and pydefect 0.10.1 for the correction"}, "notes": ["Charges from +3 to −3 were calculated, in a supercell of 84 atoms whose images lie 10.8 Å apart. There, at one mean-value k-point, away from Γ, VASP relaxed 39 defect structures with PBEsol, and then, with r²SCAN, the best at each charge that the defect held. A relaxation stops, often at its first step in the second functional, once it is predicted to gain under 4 meV more in the first or 8 meV in the second, and that gain is counted. One that runs out of steps may have up to 50 meV left. The size correction (after Kumagai and Oba) uses a static permittivity of 13.7 to 14.3 by axis.", "At a charge of −1 or above, the vacancy's holes can bond the anions around it in many ways. So further starting structures brought those anions together, or moved one towards the empty site. The most promising new structures, if any, were also relaxed in r²SCAN, and count where it finds them clearly lower. A still lower one isn't ruled out.", "Only the nearest neighbours are listed, so longer bonds may be left out."], "caution": "Some of these results are doubtful; see the notes after them.", "values": {"host_band_gap_eV": 1.42, "stable_charges": [3, 2, 1], "further_charges_may_be_stable": true, "transition_levels": [{"charges": "+3/+2", "above_valence_band_eV": 0.91, "below_conduction_band_eV": 0.51}, {"charges": "+2/+1", "above_valence_band_eV": null, "below_conduction_band_eV": null}], "formation_energy_with_fermi_level_at_valence_band_top_eV": {"+3": -1.16, "+2": -0.25, "+1": null}, "formation_energy_with_fermi_level_in_mid_gap_eV": 0.98, "growth_for_these_energies": {"favours_the_defect": "most", "chemical_potentials_from_elements_at_0_K_eV": {"Ga": -1.01}, "in_equilibrium_with": ["N₂ gas at 1000 K and 1 bar", "solid Sr₂N from the Materials Project"]}, "opposite_growth": {"chemical_potentials_from_elements_at_0_K_eV": {"Ga": -0.57}, "in_equilibrium_with": ["N₂ gas at 1000 K and 1 bar", "solid SrGa₂ from the Materials Project"], "adds_to_formation_energy_eV": 0.44}, "unpaired_electrons": {"+3": 0, "+2": 1}}, "structure": {"cell": {"a": 7.57, "c": 5.408}, "sites": [["Sr", "6h", 0.358, 0.0719, 0.25], ["Ga", "2c", "1/3", "2/3", 0.25], ["N", "6h", 0.0956, 0.693, 0.25]], "relaxed_in": "r²SCAN", "starting_structure": "a measured one from the Crystallography Open Database"}, "ground_state": {"method": "r²SCAN", "program": "our DFT code", "energy_above_hull_meV_per_atom": 0, "magnetic_order": "none"}, "notes_on_the_results": {"notes": ["Aligned by the mean electrostatic potential, HSE06's valence-band top lies 0.47 eV below r²SCAN's, and its conduction-band bottom 0.06 eV above r²SCAN's, whose gap is 0.89 eV with the supercell's settings. Unless it is said below, a deep level stays put while those edges move, so its depth changes by that edge's shift.", "The level (+2/+1) isn't given: a further electron may well be held like the one before it, but this method can't show how deeply. It isn't known whether the defect can turn negative. At a charge of +2 the electron has a wide orbital made of the band's own states, so that electron's energy is counted from the conduction-band bottom, and moves with it from r²SCAN to HSE06.", "At a charge of +2, with one unpaired electron, one N atom nearby moves 2.2 Å, into the empty site, and then has 2 N at 1.32 Å. At a charge of +3, one N atom nearby moves 2.1 Å, into the empty site, and then has 2 N at 1.31 Å.", "At a charge of +1 it or the atoms near it can rearrange, but the best such structure that was found misses being stable by 0.09 eV where it comes nearest: one N atom nearby moves 2.5 Å, into the empty site, and then has 2 N at 1.32 Å.", "The following capture's numbers are only for information, and aren't settled, since a carrier has a wide orbital, which so small a cell confines. At a charge of +2 the defect can capture a hole from the valence-band top, which frees 0.91 eV. The atoms then move, by 1.6 amu^½ Å in mass-weighted distance, and give 0.26 eV to phonons, so the emission peaks at 0.65 eV. Of that relaxation, 0.13 eV is the correction for the cell's size, mostly for the ions' polarisation beyond it. The motion and its forces are only those within the cell. By the forces that set off that motion, the phonons' mean energy is 38 meV, and so the Huang–Rhys factor is 6.9. That makes the band 0.24 eV wide at half its height in the cold, and 0.30 eV at 300 K. The two states' parabolas cross 0.40 eV up, which is the classical barrier to capture without light. Any error in HSE06's gap passes into these energies.", "These further numbers aren't settled. By r²SCAN's own states, at +3, +2, +1, 0, −1, −2 and −3, (+2/+1) lies 0.02 eV inside the conduction band, and (+1/0) lies 0.06 eV inside the conduction band. A carrier in a wide orbital is counted from its band edge there, and moves with it from r²SCAN to HSE06. The energy of so spread an electron depends on the cell. At its one k-point, the perfect crystal's lowest empty level lies 0.56 eV above the conduction-band bottom.", "Whether a charge more negative than +1 is stable isn't known, since that turns on an energy that this method can't give.", "These numbers aren't settled, and are only for information. With the Fermi level at the valence-band top, the formation energy came out at 1.11 eV or less at a charge of +1, 2.52 eV or less at 0, 4.92 eV at −1, 6.62 eV at −2 and 8.62 eV at −3. A bound isn't a run's energy, but that of the next charge with a weakly bound carrier added.", "N₂ is taken as no richer than at 1000 K and 1 bar, and all else is at 0 K. With the Fermi level less than 0.39 eV above the valence-band top its energy is below zero, so it would form until it had pushed the Fermi level back.", "The remaining notes are on the crystal's structure and ground state.", "At its size, the gap in r²SCAN is typically 20 to 40% too narrow, by our tests, and can be under half the real one."], "on_the_method": {"known_error": "This sort of defect wasn't checked systematically, but donors' levels deeper than 0.1 eV were 0.4 eV from measured ones on average, and anion vacancies' 0.6 eV; formation energies were 0.5 eV off for Schottky and Frenkel pairs, nearly all in halides, and a like calculation of neutral oxygen vacancies was 0.8 eV off."}}, "run_times": {"this_property": ["Our DFT code, r²SCAN single point (14 atoms, 45 k-points): 5 s on 4 vCPUs (Intel Xeon 6975P-C).", "Our DFT code, HSE06 single point with band energies (14 atoms, 80 k-points, bands at 1 k-point): 49 s on 16 vCPUs (AMD EPYC).", "Our DFT code, r²SCAN single point with band energies (14 atoms, 96 k-points, bands at 4 k-points): 10 s on 4 vCPUs (AMD EPYC).", "Our DFT code, r²SCAN DFPT Γ-point phonons, permittivity and Born charges with their ground state (14 atoms, 96 k-points, further k-points of its own for the field's response): 2.0 min on 4 vCPUs (AMD EPYC 9R45).", "pydefect, finite-size charge corrections, 54 runs: 2 to 5 s each on 4 vCPUs, summing to 2.2 min.", "Its runs, timed or not, include those on the perfect crystal, and any on an element, but not those behind its hull of competing phases."]}}